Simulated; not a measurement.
{"formula": "Ta6CoRh5", "space_group": "Immm", "property": "Bader charges", "method": {"name": "r²SCAN, with Bader's analysis of the density", "program": "our DFT code", "known_error": "In our tests on over 100 crystals, our DFT code's and VASP's mean charges of an element differed by 0.01 e in the median, and by about 0.3 e at most, in perchlorates, where our DFT code's match a calculation with all the electrons."}, "notes": ["Sites are numbered by element in the order of the structure's list, and are given only where an element's atoms differ by 0.05 e or more.", "A Bader charge is not an oxidation state: in a salt it's usually smaller, and in an alloy it also counts how the atoms share the space.", "Our own script averages the atoms' charges, and gives any maximum of the density on a bond between two like atoms of a non-metal or metalloid to those atoms.", "Electrons between the atoms, as in an electride, count as an atom's unless the density has a maximum there.", "The values leave out spin–orbit coupling.", "The remaining notes are on the crystal's structure and ground state.", "r²SCAN puts the magnetic metals Cr, Fe and Co too low in energy beside many of their compounds, so one that has been made can seem unstable, most of all where that element is among its competing phases.", "r²SCAN can give a metal moments that are too large, or that the real one lacks, and can choose the wrong order."], "caution": "The crystal's structure or ground state is in some doubt; see the notes after the results.", "values": {"mean_charges_e": {"Ta": 1.04, "Co": -0.61, "Rh": -1.12}, "charges_of_unlike_sites_e": {"Rh1": -1.06, "Rh2": -1.2, "Rh3": -1.08}, "mean_basin_volumes_Å3": {"Ta": 13.9, "Co": 13.6, "Rh": 17.5}}, "structure": {"cell": {"a": 4.032, "b": 7.573, "c": 12.101}, "sites": [["Ta", "4g", 0, 0.2422, 0], ["Ta", "8l", 0, 0.2541, 0.3347], ["Co", "2b", 0, 0.5, 0.5], ["Rh", "2c", 0.5, 0.5, 0], ["Rh", "4i", 0, 0, 0.167], ["Rh", "4j", 0.5, 0, 0.3344]], "relaxed_in": "r²SCAN", "starting_structure": "a calculated one from the Alexandria database"}, "ground_state": {"method": "r²SCAN", "program": "our DFT code", "energy_above_hull_meV_per_atom": 58, "magnetic_order": "ferromagnetic", "kind_of_order_is_decided_in_this_method": false}, "notes_on_the_results": {"notes": ["The remaining notes are on the crystal's structure and ground state.", "The magnetic order is undecided, since the lowest states are too close to rank with confidence."]}, "run_times": {"this_property": ["Our DFT code, r²SCAN single point with Bader charges (12 atoms, 540 k-points, spin-polarised): 26 s on 16 vCPUs (AMD EPYC)."]}}